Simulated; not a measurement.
{"formula": "LiTlZrF6", "space_group": "P-31c", "property": "band gap", "method": {"name": "HSE06, without phonons or spin–orbit coupling, but for the values that name the coupling", "program": "dft", "known_error": "In our tests on ten halides of Tl or Pb, HSE06 without spin–orbit coupling missed the measured gap by 0.3 eV on average, either way."}, "notes": ["The change that spin–orbit coupling makes to the gap is from HSE06 made self-consistent with it.", "In our tests on five halides of Tl or Pb, HSE06's gap with the coupling was 0.4 to 1.0 eV narrower than the measured one."], "values": {"band_gap_eV": 6.7, "gap_type": "indirect", "valence_top_at": "Γ", "conduction_bottom_at": "M", "least_direct_gap_eV": 6.85, "least_direct_gap_at": "M", "band_gap_with_spin_orbit_eV": 6.42, "least_direct_gap_with_spin_orbit_eV": 6.57}, "structure": {"cell": {"a": 5.414, "c": 12.08}, "sites": [["Li", "2c", "1/3", "2/3", 0.25], ["Tl", "2b", 0, 0, 0], ["Zr", "2d", "2/3", "1/3", 0.25], ["F", "12i", 0.0032, 0.3847, 0.6567]], "relaxed_in": "r²SCAN", "starting_structure": "a calculated one from the Alexandria database"}, "ground_state": {"method": "r²SCAN", "program": "dft", "energy_above_hull_meV_per_atom": 44, "band_gap_eV": 5.89, "band_gap_with_spin_orbit_eV": 5.61, "magnetic_order": "none"}, "run_times": {"this_property": ["HSE06 single point with band energies (18 atoms, 32 k-points, bands at 2 k-points): 35 s on 16 vCPUs (Intel Xeon).", "HSE06 single point (18 atoms, 12 k-points): 11 s on 16 vCPUs (Intel Xeon).", "HSE06+SOC single point (18 atoms, 12 k-points): 43 s on 16 vCPUs (AMD EPYC).", "Together these used 24 vCPU-minutes."]}}